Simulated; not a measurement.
{"formula": "CoNi2Pt3", "space_group": "Cmmm", "property": "Bader charges", "method": {"name": "r²SCAN, with Bader's analysis of the density", "program": "our DFT code", "known_error": "In our tests on over 100 crystals, our DFT code's and VASP's mean charges of an element differed by 0.01 e in the median, and by about 0.3 e at most, in perchlorates, where our DFT code's match a calculation with all the electrons."}, "notes": ["A Bader charge is not an oxidation state: in a salt it's usually smaller, and in an alloy it also counts how the atoms share the space.", "Our own script averages the atoms' charges, and gives any maximum of the density on a bond between two like atoms of a non-metal or metalloid to those atoms.", "Electrons between the atoms, as in an electride, count as an atom's unless the density has a maximum there.", "The values leave out spin–orbit coupling.", "The remaining notes are on the crystal's structure and ground state.", "r²SCAN puts the magnetic metals Cr, Fe and Co too low in energy beside many of their compounds, so one that has been made can seem unstable, most of all where that element is among its competing phases.", "r²SCAN can give a metal moments that are too large, or that the real one lacks, and can choose the wrong order."], "values": {"mean_charges_e": {"Co": 0.62, "Ni": 0.4, "Pt": -0.47}, "mean_basin_volumes_Å3": {"Co": 9.8, "Ni": 10.0, "Pt": 16.5}}, "structure": {"cell": {"a": 3.808, "b": 11.447, "c": 7.262}, "sites": [["Co", "4i", 0, 0.3296, 0], ["Ni", "2a", 0, 0, 0], ["Ni", "2d", 0, 0, 0.5], ["Ni", "4j", 0, 0.3316, 0.5], ["Pt", "4l", 0, 0.5, 0.2496], ["Pt", "8n", 0, 0.1662, 0.2501]], "relaxed_in": "r²SCAN", "starting_structure": "a calculated one from the Alexandria database"}, "ground_state": {"method": "r²SCAN", "program": "our DFT code", "energy_above_hull_meV_per_atom": 5, "magnetic_order": "ferromagnetic"}, "run_times": {"this_property": ["Our DFT code, r²SCAN single point with Bader charges (12 atoms, 540 k-points, spin-polarised): 65 s on 16 vCPUs (AMD EPYC)."]}}